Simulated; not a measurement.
{"formula": "YScV2O8", "space_group": "I-4m2", "property": "spin–orbit splittings at the band edges", "method": {"name": "r²SCAN with spin–orbit coupling", "program": "dft", "known_error": "In our tests on 11 semiconductors with no atom heavier than tellurium, r²SCAN's split-off energies were typically 5% under the measured ones (in Carrier and Wei, arXiv:cond-mat/0403409), while its gaps are usually too narrow, and its spin splittings have had only one test against measurement (Sakano et al., arXiv:1205.3005)."}, "notes": ["The bands, and so the gap, were made self-consistent with spin–orbit coupling, with no atom moved.", "The remaining notes are on the crystal's structure and ground state.", "In our tests on thirteen oxides of pentavalent V, the gap in r²SCAN was from 13% narrower than the measured one to 30% wider, and more often wider."], "values": {"r²SCAN_gap_without_the_coupling_eV": 3.16, "r²SCAN_gap_with_the_coupling_eV": 3.15, "valence_top_at": "Γ", "conduction_bottom_at": "Γ", "valence_spin_splitting_meV": 0, "valence_spin_splitting_coefficient_α_eV_Å": "under 0.05", "conduction_spin_splitting_meV": 0, "conduction_spin_splitting_coefficient_α_eV_Å": "under 0.05"}, "structure": {"cell": {"a": 6.968, "c": 6.186}, "sites": [["Y", "2a", 0, 0, 0], ["Sc", "2c", 0, 0.5, 0.25], ["V", "2b", 0, 0, 0.5], ["V", "2d", 0, 0.5, 0.75], ["O", "8i", 0.1923, 0, 0.6717], ["O", "8i", 0.3169, 0, 0.0685]], "relaxed_in": "r²SCAN", "starting_structure": "a calculated one, made by putting other elements into a structure from the Materials Project or the Crystallography Open Database and relaxing it with the learned potential PET-OMat"}, "ground_state": {"method": "r²SCAN", "program": "dft", "energy_above_hull_meV_per_atom": 17, "magnetic_order": "none"}, "notes_on_the_results": {"notes": ["Without the coupling, neither edge is a threefold level that lies clear of the other bands, so no split-off energy is given.", "Spins at the valence edge: the band's two branches lie within 1 meV of each other. Near Γ they have no splitting that is linear in k, or one with a coefficient under 0.05 eV Å.", "Spins at the conduction edge: the band's two branches lie within 1 meV of each other. Near Γ they have no splitting that is linear in k, or one with a coefficient under 0.05 eV Å."]}, "run_times": {"this_property": ["r²SCAN+SOC single point with band energies (12 atoms, 4×4×4 k-mesh, with a search for the band edges over many further k-points): 18 s on 16 vCPUs (AMD EPYC)."]}}